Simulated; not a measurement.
{"material": "amorphous SiO₂/largely crystalline HfO₂ with an oxide layer of 75% Tb and 25% Pr", "family": "dipole layers between amorphous silica and largely crystalline hafnia", "design": {"dopant": "Pr", "codopant": "Tb", "share": 75}, "added_cations_1e14_per_cm2": {"Pr": 1.81, "Tb": 5.44}, "method": "Learned potentials made this structure. NEP89 quenched the two films, and PET-MAD relaxed them, and then, with every mass set to 25 u, melted the middle of the stack at 5000 K, held it at 3200 K for 4.5 ps, cooled it to 1400 K in 9 ps and then to 100 K, and relaxed it. r²SCAN in our DFT code at 500 eV (PAW, Γ point, dipole correction) then relaxed it for up to 12 steps, towards 0.12 eV/Å. Atoms tagged 0 stayed where the potentials put them, and those tagged 2 moved as one body. The undoped stacks' and crystalline oxides' values were calculated beforehand in our DFT code, with the same PAW files. A threshold shift is the vacuum step of a blank, which is the same stack with a layer of HfO₂, less this stack's. The learned potential is poor for open 4f shells, so it melted La in place of Pr, and only the DFT relaxation tells the two apart. There Pr is trivalent, with its 4f electrons held in the core, so their levels are left out of the gap. The learned potential is poor for open 4f shells, so it melted Y in place of Tb, and only the DFT relaxation tells the two apart. There Tb is trivalent, with its 4f electrons held in the core, so their levels are left out of the gap.", "check_against_measurements": "This method missed its check: for six elements, differences between mean shifts were 0.32 V off, where 0.25 was allowed and predicting no change gives 0.44. That supports a large change's direction, and not its size. The other quantities are unchecked. No measured shift was compared for Pr. No measured shift was compared for Tb.", "limits": "There is no silicon channel, gate metal or fixed charge, and the layer was put at the interface by hand. The potentials have no explicit long-range electrostatics. PET-MAD's energies favour large dipoles more than r²SCAN's do, so it probably exaggerates differences between layers. The slab's free faces can set its gap. The melt's height is fixed by an assumed volume for each oxide, which the added thickness mostly repeats.", "note": "This is one small glass. Its step scatters from glass to glass by 0.6 to 1.2 V, depending on the layer, so only the mean of many is a prediction. A state's shares are as our DFT code divides it among the atoms, and another division would give other shares.", "caution": "Some of these results are doubtful; see the notes after them.", "zero_of_the_shifts": "The blank only adds HfO₂ to HfO₂, which should shift nothing, yet its vacuum step lies 0.26 ± 0.05 V from that of the stack with no layer, for an unknown cause. So the zero of these shifts is unsure by about that much, and those from the blank were mostly more negative than the measured ones.", "threshold_shift_of_all_cells_V": {"mean": -0.464, "standard_error": 0.074, "cells": 128, "mean_from_the_stack_with_no_layer": -0.199}, "r2SCAN": {"vacuum_step_hafnia_less_silica_eV": -1.92, "slab_gap_eV": 3.838, "highest_filled_state_shares": {"O": 0.95, "Si": 0.05, "Hf": 0.0, "Tb": 0.0, "Pr": 0.0}, "lowest_empty_state_shares": {"O": 0.39, "Si": 0.0, "Hf": 0.61, "Tb": 0.0, "Pr": 0.0}, "threshold_shift_V": 0.551, "largest_force_left_eV_per_angstrom": 0.074, "dopants": {"Pr": {"effective_coordination_number": 4.26, "oxygen_bond_angstrom": 2.391, "share_of_its_oxygens_on_Si": 0.5, "share_of_its_oxygens_on_Hf": 0.4}, "Tb": {"effective_coordination_number": 5.47, "oxygen_bond_angstrom": 2.274, "share_of_its_oxygens_on_Si": 0.24, "share_of_its_oxygens_on_Hf": 0.72}}, "Si_O_Si_bridges": 44, "oxygens_on_one_Si": 9, "O_O_bonds": 0}, "structure_from_the_learned_potentials": {"cell_angstrom": [10.5, 10.5, 29.0], "elements": "O O Si O O O O Si Si O O Si O O O Si O O Si Si Si O O Si O O O Si O O Si Si O O O O O Si Si O O O Si Si O O Si O O Si O O O O O O O O O Si O Si Si O O O O Si Si O O Si Hf O O O Hf Hf O O O Hf O Hf O Hf Hf O O Hf Hf O O O O Hf O O O O Hf Hf O Hf Hf O O O O O O O O O Hf Hf Hf Hf O O O O O Hf O O Hf O O O O Hf O O O Hf Hf O O O Hf O O O Tb O Tb Tb O O O Tb Pr O Tb O O O O O O Tb Pr O", "tags": "10001011101011000110110111110011001110110101000100010101111001010000100011221212111121222222212221121212211211221112122212211111111212221122122111111111111111111111", "positions_angstrom": [[9.826, 10.005, 12.991], [0.514, 7.755, 7.864], [7.578, 5.099, 5.903], [5.448, 2.96, 7.257], [5.697, 10.179, 10.448], [6.96, 9.418, 5.685], [8.061, 5.683, 11.499], [9.42, 1.098, 12.789], [2.5, 0.604, 9.24], [1.35, 4.02, 5.318], [1.607, 8.723, 12.389], [0.034, 3.964, 6.303], [1.079, 1.276, 9.457], [7.48, 2.056, 16.115], [3.249, 5.728, 5.549], [6.077, 6.374, 8.156], [7.47, 6.648, 5.329], [9.647, 6.375, 9.393], [10.014, 0.611, 9.998], [3.808, 7.034, 6.313], [5.453, 2.878, 10.769], [8.292, 0.093, 10.363], [5.039, 7.69, 5.484], [4.488, 0.132, 11.397], [10.471, 5.051, 11.487], [3.012, 0.201, 10.753], [2.324, 5.938, 12.227], [6.428, 5.669, 11.298], [6.71, 7.757, 7.589], [0.316, 5.029, 7.494], [6.915, 0.504, 9.652], [2.789, 9.177, 13.399], [4.504, 6.445, 7.687], [2.979, 3.756, 7.39], [9.785, 7.59, 11.835], [4.496, 5.506, 14.772], [10.011, 1.616, 11.359], [4.164, 3.02, 8.214], [9.491, 6.258, 10.976], [0.137, 9.656, 10.468], [4.05, 3.232, 5.066], [1.68, 5.81, 9.615], [5.555, 2.891, 5.65], [0.085, 8.992, 11.921], [9.461, 0.794, 8.497], [3.743, 1.508, 8.622], [9.966, 0.881, 6.967], [6.611, 2.081, 10.003], [0.534, 10.145, 6.655], [2.902, 4.169, 5.798], [2.411, 9.718, 8.394], [6.124, 6.197, 9.792], [6.595, 4.036, 5.138], [6.059, 4.109, 11.614], [0.008, 2.388, 6.69], [4.732, 1.761, 11.81], [6.003, 7.402, 15.12], [10.377, 1.973, 13.832], [5.807, 6.478, 12.554], [0.559, 6.25, 8.505], [9.084, 4.483, 5.737], [5.941, 6.094, 14.171], [1.488, 8.949, 7.308], [4.533, 3.654, 9.663], [8.576, 0.774, 6.157], [6.12, 1.372, 5.475], [6.996, 5.216, 7.438], [7.029, 0.372, 6.411], [1.625, 5.032, 11.092], [2.605, 8.134, 6.422], [6.599, 0.377, 8.036], [6.583, 7.89, 5.965], [1.808, 2.365, 18.615], [7.164, 5.075, 14.406], [6.528, 5.625, 23.926], [1.609, 0.377, 22.12], [4.528, 3.872, 19.806], [2.72, 9.124, 22.402], [2.314, 0.086, 14.064], [9.386, 3.875, 21.922], [0.16, 5.555, 14.384], [1.96, 5.721, 18.354], [5.444, 9.122, 19.58], [9.435, 3.702, 19.77], [4.085, 2.127, 23.89], [4.202, 7.321, 16.117], [0.133, 0.373, 23.507], [4.139, 0.377, 21.926], [9.334, 2.126, 23.882], [2.723, 2.126, 22.411], [7.97, 5.624, 22.398], [9.333, 5.629, 23.878], [6.529, 9.12, 23.927], [2.996, 2.238, 20.278], [1.277, 2.125, 23.934], [5.384, 0.371, 23.511], [4.136, 3.874, 21.927], [2.964, 9.046, 20.288], [0.044, 9.358, 19.74], [6.855, 3.872, 22.119], [4.419, 7.403, 19.743], [5.383, 7.372, 23.504], [3.159, 3.953, 18.283], [5.384, 3.873, 23.512], [7.972, 2.124, 22.404], [8.55, 5.612, 20.137], [2.959, 5.74, 20.158], [1.606, 3.875, 22.121], [5.58, 5.62, 19.962], [5.405, 7.039, 17.773], [9.383, 7.373, 21.915], [6.856, 0.373, 22.117], [0.538, 7.097, 18.746], [2.948, 7.886, 14.414], [6.861, 2.15, 18.029], [0.131, 3.874, 23.51], [2.076, 5.736, 14.185], [2.72, 5.626, 22.404], [1.275, 5.627, 23.928], [9.387, 0.378, 21.919], [8.123, 7.524, 18.152], [4.134, 7.372, 21.92], [6.528, 2.121, 23.931], [4.432, 0.387, 19.716], [8.208, 0.378, 18.111], [8.173, 2.122, 20.292], [9.162, 0.336, 19.852], [3.028, 7.582, 18.135], [2.02, 2.256, 16.665], [5.547, 2.153, 19.899], [2.752, 0.39, 18.5], [0.131, 7.374, 23.502], [8.113, 9.127, 20.339], [1.602, 7.375, 22.11], [4.086, 9.122, 23.877], [7.97, 9.123, 22.396], [9.299, 7.556, 19.727], [2.553, 5.788, 16.36], [6.854, 7.374, 22.109], [1.278, 9.121, 23.927], [1.633, 9.043, 18.618], [9.335, 9.125, 23.872], [4.084, 5.627, 23.882], [0.668, 4.224, 18.885], [6.374, 0.88, 14.692], [7.929, 1.487, 13.228], [6.568, 9.127, 17.472], [3.808, 3.648, 16.052], [8.286, 3.74, 18.202], [2.43, 3.775, 14.215], [4.532, 9.259, 16.282], [1.997, 2.164, 12.892], [9.08, 4.251, 13.622], [0.008, 1.785, 19.259], [7.02, 5.593, 18.265], [0.987, 9.785, 16.881], [4.26, 9.648, 12.692], [7.643, 9.867, 15.638], [5.628, 3.803, 17.802], [5.467, 0.654, 17.887], [4.476, 1.775, 15.234], [3.045, 0.349, 16.171], [9.491, 0.445, 16.044], [2.057, 3.51, 11.241]]}, "structure_after_r2SCAN": {"cell_angstrom": [10.5, 10.5, 29.0], "elements": "O O Si O O O O Si Si O O Si O O O Si O O Si Si Si O O Si O O O Si O O Si Si O O O O O Si Si O O O Si Si O O Si O O Si O O O O O O O O O Si O Si Si O O O O Si Si O O Si Hf O O O Hf Hf O O O Hf O Hf O Hf Hf O O Hf Hf O O O O Hf O O O O Hf Hf O Hf Hf O O O O O O O O O Hf Hf Hf Hf O O O O O Hf O O Hf O O O O Hf O O O Hf Hf O O O Hf O O O Tb O Tb Tb O O O Tb Pr O Tb O O O O O O Tb Pr O", "tags": "10001011101011000110110111110011001110110101000100010101111001010000100011221212111121222222212221121212211211221112122212211111111212221122122111111111111111111111", "positions_angstrom": [[9.907, 10.342, 12.965], [0.514, 7.755, 7.864], [7.578, 5.099, 5.903], [5.448, 2.96, 7.257], [5.747, 10.297, 10.44], [6.96, 9.418, 5.685], [8.2, 5.686, 11.506], [9.658, 1.464, 12.666], [2.501, 0.616, 9.209], [1.35, 4.02, 5.318], [1.569, 8.915, 12.558], [0.034, 3.964, 6.303], [1.109, 1.345, 9.34], [7.895, 2.694, 15.804], [3.249, 5.728, 5.549], [6.077, 6.374, 8.156], [7.47, 6.648, 5.329], [9.691, 6.407, 9.44], [10.073, 0.726, 9.968], [3.808, 7.034, 6.313], [5.526, 3.004, 10.71], [8.332, 0.206, 10.402], [5.039, 7.69, 5.484], [4.512, 0.259, 11.329], [10.637, 5.277, 11.607], [3.033, 0.24, 10.712], [2.473, 6.278, 12.162], [6.572, 5.754, 11.272], [6.71, 7.757, 7.589], [0.316, 5.029, 7.494], [6.977, 0.589, 9.636], [2.829, 9.509, 13.389], [4.504, 6.445, 7.687], [2.979, 3.756, 7.39], [9.775, 7.784, 11.852], [4.886, 6.053, 14.724], [10.094, 1.856, 11.184], [4.164, 3.02, 8.214], [9.588, 6.393, 11.029], [0.209, 9.796, 10.495], [4.05, 3.232, 5.066], [1.726, 5.883, 9.59], [5.555, 2.891, 5.65], [0.086, 9.195, 11.964], [9.461, 0.794, 8.497], [3.743, 1.508, 8.622], [9.966, 0.881, 6.967], [6.673, 2.184, 9.958], [0.534, 10.145, 6.655], [2.902, 4.169, 5.798], [2.411, 9.718, 8.394], [6.209, 6.232, 9.775], [6.595, 4.036, 5.138], [6.075, 4.233, 11.608], [0.008, 2.388, 6.69], [4.746, 1.901, 11.726], [6.385, 7.967, 14.857], [10.675, 2.278, 13.716], [6.06, 6.729, 12.444], [0.559, 6.25, 8.505], [9.084, 4.483, 5.737], [6.311, 6.567, 14.063], [1.488, 8.949, 7.308], [4.567, 3.723, 9.616], [8.576, 0.774, 6.157], [6.12, 1.372, 5.475], [6.996, 5.216, 7.438], [7.029, 0.372, 6.411], [1.771, 5.26, 11.129], [2.605, 8.134, 6.422], [6.599, 0.377, 8.036], [6.583, 7.89, 5.965], [2.3, 2.965, 18.424], [7.479, 5.542, 14.437], [7.076, 6.263, 23.683], [2.157, 1.015, 21.877], [5.072, 4.487, 19.557], [3.268, 9.762, 22.158], [2.415, 0.433, 14.043], [9.934, 4.514, 21.678], [0.381, 5.914, 14.456], [2.438, 6.312, 18.178], [5.942, 9.771, 19.334], [9.928, 4.316, 19.527], [4.634, 2.765, 23.647], [4.624, 7.882, 15.92], [0.682, 1.012, 23.264], [4.687, 1.016, 21.683], [9.883, 2.765, 23.638], [3.271, 2.765, 22.167], [8.518, 6.262, 22.155], [9.881, 6.268, 23.634], [7.078, 9.758, 23.683], [3.549, 2.84, 20.049], [1.825, 2.763, 23.691], [5.933, 1.01, 23.268], [4.685, 4.512, 21.683], [3.49, 9.657, 20.063], [0.542, 9.974, 19.572], [7.404, 4.511, 21.876], [4.949, 8.016, 19.5], [5.931, 8.01, 23.261], [3.658, 4.535, 18.083], [5.932, 4.511, 23.268], [8.52, 2.762, 22.16], [9.058, 6.234, 19.88], [3.508, 6.363, 19.94], [2.154, 4.513, 21.877], [6.122, 6.238, 19.706], [5.898, 7.668, 17.558], [9.932, 8.012, 21.672], [7.404, 1.012, 21.873], [1.04, 7.714, 18.569], [3.105, 8.306, 14.462], [7.386, 2.764, 17.744], [0.679, 4.513, 23.266], [2.235, 6.243, 14.153], [3.268, 6.265, 22.161], [1.824, 6.266, 23.685], [9.936, 1.017, 21.676], [8.652, 8.154, 17.893], [4.682, 8.01, 21.677], [7.077, 2.759, 23.687], [4.943, 1.028, 19.468], [8.731, 1.036, 17.842], [8.678, 2.747, 20.056], [9.665, 0.966, 19.604], [3.523, 8.178, 17.912], [2.446, 2.8, 16.487], [6.086, 2.751, 19.636], [3.235, 0.982, 18.305], [0.679, 8.012, 23.258], [8.606, 9.767, 20.089], [2.151, 8.013, 21.866], [4.634, 9.761, 23.633], [8.518, 9.762, 22.153], [9.788, 8.185, 19.49], [2.926, 6.303, 16.229], [7.402, 8.012, 21.866], [1.826, 9.76, 23.683], [2.117, 9.619, 18.463], [9.883, 9.764, 23.628], [4.633, 6.266, 23.638], [1.172, 4.821, 18.685], [6.712, 1.366, 14.543], [8.207, 2.005, 13.088], [7.044, 9.709, 17.24], [4.257, 4.202, 15.867], [8.818, 4.329, 17.924], [2.782, 4.35, 14.199], [5.02, 9.829, 16.003], [2.603, 2.585, 13.066], [9.312, 4.491, 13.72], [0.522, 2.417, 19.11], [7.542, 6.205, 17.966], [1.412, 10.347, 16.754], [4.283, 9.845, 12.658], [8.06, 10.407, 15.418], [6.13, 4.41, 17.581], [5.918, 1.317, 17.542], [4.657, 2.293, 14.769], [3.462, 0.854, 16.002], [10.016, 0.88, 15.747], [2.257, 3.757, 11.327]]}, "notes_on_the_results": {"known_limit": "Where our DFT code holds a lanthanide's 4f shell in the core, it uses pslibrary's PAW files with an added f projector. That projector was set by agreement with VASP, so a repeat in VASP isn't wholly independent. "}, "run_times": ["melt and quench of 2 cells with the learned potential PET-MAD, 64 runs (164 atoms): 2,642 to 5,636 s each on 4 vCPUs (AMD EPYC, Intel Xeon).", "r²SCAN relaxation in our DFT code, 128 runs (164 atoms): 145 to 1,518 s each on 16 vCPUs (AMD EPYC, Intel Xeon).", "HSE06 single point in our DFT code, 4 runs (164 atoms): 459 to 726 s each on 16 vCPUs (AMD EPYC)."]}